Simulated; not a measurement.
{"formula": "CsAuO2", "space_group": "Cmcm", "property": "effective masses", "method": {"name": "r²SCAN without spin–orbit coupling or phonons, as the bare bands' conductivity masses, averaged over each edge's carriers at 300 K", "program": "The DFT code and BoltzTraP2 26.3.1", "known_error": "We have no test on the edges of a gap that may lie between d levels, whose masses depend strongly on the functional."}, "notes": ["A carrier's mass is the harmonic mean over directions.", "The distance to the next band is the least at one k-point, among the states within 0.1 eV of the edge.", "Spin–orbit coupling on its heavy atoms can change the masses markedly.", "Coordinates of k are in the reciprocal axes of the conventional cell.", "The remaining notes are on the crystal's structure and ground state.", "In our tests on compounds of Rh, Ir, Pd, Pt or Au with oxygen or a halogen, the gap in r²SCAN was typically 30 to 50% narrower than HSE06's, which may itself be too wide."], "caution": "Some of these results are doubtful; see the notes after them.", "structure": {"cell": {"a": 5.172, "b": 12.608, "c": 6.054}, "sites": [["Cs", "4c", 0, 0.1932, 0.25], ["Au", "4c", 0, 0.4978, 0.25], ["O", "8f", 0, 0.3953, 0.5044]], "relaxed_in": "r²SCAN", "starting_structure": "a calculated one from the Materials Project"}, "values": {"electron_mass_mₑ": 2.1, "electron_masses_by_direction_mₑ": {"along c": 0.81, "along a": 6.1, "along b": 29}, "electron_density_of_states_mass_mₑ": 5.9, "effective_density_of_conduction_states_at_300_K_per_cm3": 3.6e+20, "conduction_bottom_at": "near k = (0, 0.99, 0.43)", "distance_to_the_next_conduction_band_eV": 0.0, "hole_mass_mₑ": 2.3, "hole_masses_by_direction_mₑ": {"along c": 0.91, "along a": 6.7, "along b": 27}, "hole_density_of_states_mass_mₑ": 5.9, "effective_density_of_valence_states_at_300_K_per_cm3": 3.6e+20, "valence_top_at": "near k = (0.44, 0, 0)", "distance_to_the_next_valence_band_eV": 0.0}, "ground_state": {"method": "r²SCAN", "program": "dft", "energy_above_hull_meV_per_atom": 0, "magnetic_order": "none"}, "notes_on_the_results": {"notes": ["The gap of these bands, 2.00 eV, is well under HSE06's with spin–orbit coupling, 3.36, so their edges may be other states than the real ones, or have other shapes.", "A check of the slopes at some points suggests that the interpolation makes the electrons about 11% too heavy."]}, "run_times": {"this_property": ["r²SCAN single point with band energies, 2 runs (8 atoms, 48 k-points): 9 s (bands at 1 k-point) and 17 s (bands at 70 k-points) on 4 vCPUs (Intel Xeon).", "r²SCAN single point with band energies, 5 runs (8 atoms, 48 k-points): from 8 s (bands at 255 k-points) to 17 s (bands at 320 k-points) on 16 vCPUs (Intel Xeon), summing to 67 s.", "BoltzTraP2, band interpolation and Boltzmann transport (8 atoms, 4 bands, 819 irreducible k-points): 39 s on 4 vCPUs (AMD EPYC).", "Together these used 22 vCPU-minutes."]}}